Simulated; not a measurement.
{"formula": "SrCa3Ti4O12", "space_group": "Pm", "property": "lattice thermal conductivity", "of": {"temperature_K": 600}, "method": {"name": "the phonons' Boltzmann equation with three-phonon, four-phonon and isotope scattering, and wave-like tunnelling between branches, on forces from r²SCAN", "program": "The DFT code, phono3py 4.13 and FourPhonon 1.3, with our own scripts for the force constants", "known_error": "In our tests near 300 K, some in PBEsol, crystals that were too anharmonic for this method or had imaginary modes came out at 0.3 to 4 times the measured value."}, "notes": ["Sr and Ca are ordered here on sites with like surroundings, over which a real sample may mix them at random. The conductivity is the ordered model's. Scattering by disorder is left out, so the disordered alloy's may be several times lower, above all where it mixes unlike masses.", "An element's sites are numbered in the order in which the structure lists them.", "Wavevectors q are in the reciprocal axes of the conventional cell.", "The remaining notes are on the crystal's structure and ground state.", "The gap in r²SCAN is typically 20 to 30% too narrow, by our tests."], "caution": "Some of these results are doubtful; see the notes after them.", "structure": {"cell": {"a": 5.421, "b": 7.679, "c": 5.462, "beta": 89.87}, "sites": [["Sr", "1a", -0.0031, 0, -0.0026], ["Ca", "1a", 0.4854, 0, 0.5129], ["Ca", "1b", 0.497, 0.5, 0.4457], ["Ca", "1b", 0.9851, 0.5, 0.9358], ["Ti", "2c", 0.4865, 0.252, 0.9775], ["Ti", "2c", 0.9892, 0.2535, 0.4719], ["O", "1a", 0.5466, 0, 0.9554], ["O", "1a", 0.926, 0, 0.4778], ["O", "1b", 0.0665, 0.5, 0.4864], ["O", "1b", 0.4225, 0.5, 0.0045], ["O", "2c", 0.2179, 0.2267, 0.7586], ["O", "2c", 0.2865, 0.2126, 0.267], ["O", "2c", 0.7154, 0.291, 0.6954], ["O", "2c", 0.7848, 0.2871, 0.1919]], "relaxed_in": "r²SCAN", "starting_structure": "a calculated one from the Materials Project"}, "values": {"conductivity_W_per_m_K": null}, "ground_state": {"method": "r²SCAN", "program": "dft", "energy_above_hull_meV_per_atom": 11, "magnetic_order": "none"}, "notes_on_the_results": {"notes": ["The conductivity isn't settled, since at 600 K the calculated widths of its phonons are on average 12.4% of their frequencies, and we trust this perturbation theory only up to 8%. The fitted force constants give no imaginary phonon.", "The solution itself came to 2.41 W/(m K), as a mean over directions. That and the figures below may be far off, and count as no values. In our tests, crystals that were too anharmonic mostly came out at 0.4 to 0.9 times their measured conductivities, but CuI at 4 times. The force constants were fitted to the forces in 142 randomly displaced supercells, with Born charges found by perturbation theory with r²SCAN.", "By direction, the solution came to 2.35 W/(m K) along a, 2.46 along b and 2.41 along c, and its principal values are 2.23, 2.46 and 2.54. The lowest lies 40° from a.", "The heat capacity is 3.41 MJ/(m³ K). In displacements as large as classical thermal motion's, the cubic forces are 19% of the harmonic ones. The strongest bonds set that figure, which says little of a loosely held atom. Over all the modes, most of which carry little heat, the phonons' widths are on average 12.4% of their frequencies. Four-phonon collisions make 25% of the scattering of those that carry the heat.", "Half of the heat is carried by phonons below 192 cm⁻¹, and nine tenths below 414, in a spectrum that reaches 817. Half is carried by free paths of over 0.55 nm, in modes that hold 6.8% of the heat capacity. Half is carried by phonons that are faster than 2.9 km/s, and half by those that live longer than 0.22 ps. These medians follow whichever modes still carry the heat, so more scattering can raise them.", "By frequency, in steps of 50 cm⁻¹ from zero, the shares of the heat are 10, 23, 8, 12, 12, 10, 7, 7 and 7%, with 5% above 450. By branch, counted from the lowest at each wavevector, the first 6 carry 10, 16, 9, 1, 1 and 1%, and the other 54 together 61%.", "These are the 8 modes with the largest shares of the heat on this mesh of 405 wavevectors, each with its number of equivalent wavevectors, its frequency, speed and lifetime, and their joint share: branch 3 at q = (1/9, 0, 0), ×2, 59 cm⁻¹, 8.2 km/s, 1.7 ps, 2.3%; branch 2 at q = (0, 1/5, 0), ×2, 43 cm⁻¹, 4.5 km/s, 3.4 ps, 2.0%; branch 3 at q = (0, 0, 1/9), ×2, 56 cm⁻¹, 7.8 km/s, 1.5 ps, 1.9%; branch 2 at q = (0, 0, 1/9), ×2, 34 cm⁻¹, 4.7 km/s, 3.9 ps, 1.7%; branch 2 at q = (1/9, 0, 0), ×2, 33 cm⁻¹, 4.5 km/s, 4.2 ps, 1.7%; branch 2 at q = (1/9, 1/5, −1/9), ×4, 61 cm⁻¹, 4.1 km/s, 2.2 ps, 1.4%; branch 1 at q = (1/9, 0, −1/9), ×2, 44 cm⁻¹, 4.1 km/s, 3.6 ps, 1.1%; branch 3 at q = (0, 1/5, 1/9), ×4, 93 cm⁻¹, 6.5 km/s, 0.51 ps, 0.9%. The modes nearest Γ also stand for the longer waves that the mesh misses, so their shares, and those of the lowest frequencies, depend on the mesh. The four-phonon rates are sampled at random, so the lifetime and share of a mode that is scattered mostly that way can be far off.", "It would be 12% higher without four-phonon scattering, the same with one isotope of each element, and 1% lower by relaxation times, which treat every collision as resisting the flow. Tunnelling between modes gives 70% of it, or 1.7 W/(m K), which is left out of the shares of the heat above. Our own correction for the longest sound waves, which phono3py's mesh samples poorly, gives 2% of the conductivity. In grains of 100 nm, whose walls scatter every phonon, it is 2.38 W/(m K), or 99% as much. That includes 1.7 W/(m K) of tunnelling, which was calculated again with the walls' scattering added to the modes' widths. Of the heat in those grains, tunnelling aside, half is carried below 195 cm⁻¹ and nine tenths below 417, and the lowest three branches carry 34%. With tunnelling, the conductivity within such a grain is 2.33 W/(m K) along a, 2.44 along b and 2.38 along c. Tunnelling isn't calculated again for the mean values without four-phonon scattering and with one isotope of each element, but is held at 1.7 W/(m K).", "By the fitted force constants, the lowest optical mode at Γ is 69 cm⁻¹, with 48% of its kinetic energy on O (10% on O8) and 40% on Ti (21% on Ti1 and 20% on Ti2); and the lowest mode of the waves that double the cell, at q = (0, 1/2, 0), is 70 cm⁻¹, with 61% of its kinetic energy on Ti (31% on Ti1 and 30% on Ti2), 18% on Ca (17% on Ca1) and 18% on Sr. A mode can be low because its atoms are heavy, so these shares needn't show which atom is held most loosely.", "At 600 K its phonons are strongly damped. Heat then also shifts their frequencies, which is left out, and can change the value by a third or more.", "In its harmonic spectrum, by frozen waves, a mode at Γ or on the zone's boundary is too soft, beside the calculation's noise, to be sure of its frequency or that it's real."]}, "run_times": {"this_property": ["Drawing of randomly displaced supercells: 3 s on 4 vCPUs (AMD EPYC).", "r²SCAN single point, 126 runs: from 6 s (80 atoms, 4 k-points) to 37 s (100 atoms, 6 k-points) on 16 vCPUs, summing to 27 min.", "r²SCAN single point, 20 runs: from 15 s (60 atoms, 4 k-points) to 30 s (60 atoms, 6 k-points) on 4 vCPUs (Intel Xeon), summing to 7.8 min.", "r²SCAN DFPT permittivity and Born charges with their ground state (20 atoms, 72 k-points, further k-points of its own for the field's response): 39 s on 16 vCPUs (AMD EPYC).", "phono3py and FourPhonon, phonon Boltzmann transport with three-phonon scattering and randomly sampled four-phonon processes, after a fit of force constants to given forces (20 atoms, 405 three-phonon q-points): 16 min on 16 vCPUs (Intel Xeon).", "Together these used 12 vCPU-hours."]}}